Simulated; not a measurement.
{"formula": "YCo6Si6", "space_group": "P6/mmm", "property": "orbital make-up of the electronic states", "method": {"name": "r²SCAN, with Löwdin's projections of the states", "program": "our DFT code", "known_error": "In our tests on 61 crystals, our DFT code and VASP agreed within 0.05 eV on a centre and 1 point on a share nine times in ten, but another choice of orbitals often changes a share by 10 to 60% of itself, and typically moves a centre by 0.1 eV, or by 0.3 for an early metal's d and 0.7 for a metal's p."}, "notes": ["Our DFT code projects the states on free atoms' orbitals, made orthogonal by Löwdin's method, and our own script averages over energy, so counts and shares are approximate.", "A shell's centre is the mean energy of the middle 80% of its filled states, over all its element's atoms, and its marks are the means around their 10% and 90% points. Its count includes its share of the bonds, so a formally empty shell has one too.", "Energies are from the Fermi level, and states are counted down to −12 eV, or −17 for Y 4d and Si 3p. A shell may have gaps between its marks, so its centre is a mean and needn't be a level. Weight in a distant band can pull a mark far out, and the centre too.", "Densities of states are of both spins, and are converged to about 5%, except beside narrow peaks and in dips. Those at the Fermi level are averaged over about 0.1 eV, so beside a steep edge they take in its tail.", "The rest of the states lies in shells that aren't named, such as most elements' outer s, or in no orbital, as between the atoms. Most metals' empty p shells aren't projected on, so their neighbours' counts and shares take in part of that weight.", "The d shell of Y is wide enough to take in part of the neighbours' states, so its weight in the filled states and at the Fermi level can be too high.", "The remaining notes are on the crystal's structure and ground state.", "r²SCAN puts the magnetic metals Cr, Fe and Co too low in energy beside many of their compounds, so one that has been made can seem unstable, most of all where that element is among its competing phases."], "values": {"filled_shells": {"Y 4d": {"electrons_per_atom": 2.6, "centre_eV": -3.98, "lower_mark_eV": -8.9, "upper_mark_eV": -1.1}, "Co 3d": {"electrons_per_atom": 8.0, "centre_eV": -2.03, "lower_mark_eV": -4.3, "upper_mark_eV": -0.6}, "Si 3p": {"electrons_per_atom": 2.8, "centre_eV": -4.37, "lower_mark_eV": -8.7, "upper_mark_eV": -1.7}}, "states_at_the_fermi_level_per_eV_per_atom": 0.28, "mean_states_per_eV_per_atom_in_ranges_from_the_fermi_level": {"−1.5 to 0 eV": 1.09, "−0.3 to 0 eV": 0.48, "0 to 0.3 eV": 0.27, "0 to 1.5 eV": 0.51}, "shares_at_the_fermi_level_percent": {"Co 3d": 68, "Si 3p": 19, "Y 4d": 7, "the rest": 6}, "states_at_the_fermi_level_per_eV_per_atom_of_its_element": {"Y 4d": 0.24, "Co 3d": 0.42, "Si 3p": 0.12}}, "structure": {"cell": {"a": 4.903, "c": 7.553}, "sites": [["Y", "1a", 0, 0, 0], ["Co", "6i", 0.5, 0, 0.2526], ["Si", "2c", "1/3", "2/3", 0], ["Si", "2d", "1/3", "2/3", 0.5], ["Si", "2e", 0, 0, 0.3491]], "relaxed_in": "r²SCAN", "starting_structure": "a guess, made by putting other elements into a known structure and scaling its cell"}, "ground_state": {"method": "r²SCAN", "program": "our DFT code", "energy_above_hull_meV_per_atom": 168, "magnetic_order": "none"}, "notes_on_the_results": {"notes": ["Within 1.5 eV of the Fermi level the density of states, per eV and atom and averaged over about 0.1 eV, is highest (2.13) at −0.80 eV. It stays above half of that from −1.08 to −0.53 eV. Within 1.5 eV of the Fermi level it is lowest (0.22) at the upper end of that range."]}, "run_times": {"this_property": ["Our DFT code, r²SCAN single point with density of states (13 atoms, 405 k-points, 2,304-point k-mesh for the density of states): 12 s on 16 vCPUs (AMD EPYC)."]}}